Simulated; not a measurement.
{"formula": "Bi4GeS7", "space_group": "Cm", "property": "surface energy and band edges", "of": {"face": "(2 0 -3)", "terminations": ["2 S, with S at 0.63 Å beneath it as cut", "S, with S at 0.34 Å and S at 0.82 Å beneath it as cut"]}, "method": {"name": "r²SCAN+rVV10 on a slab", "program": "dft"}, "notes": ["The cut breaks 8.9 Bi–S (2.68 to 3.00 Å) bonds per nm², besides 3.8 Bi–S (3.32 to 3.34 Å) contacts, for the two new faces together.", "The slab's two sides differ, so its energy and stress are their means, and any pair of numbers is in the order of the terminations.", "The slab is bare and stoichiometric. A learned potential (PET-OMat) chose its cut and starting positions, from which r²SCAN+rVV10 relaxed it, with its middle held.", "The values leave out spin–orbit coupling.", "The remaining notes are on the crystal's structure and ground state.", "The ground state's two gaps alone don't show whether spin–orbit coupling has inverted the bands.", "Without spin–orbit coupling, the gap in r²SCAN+rVV10 of a compound of Pb, Bi or Po can be far wider than the real one, as it is in PbTe and Bi₂Te₃.", "With spin–orbit coupling a gap in r²SCAN+rVV10 is usually too narrow, unless the bands are inverted, so it needn't be nearer the real one than the gap without."], "caution": "Some of these results are doubtful; see the notes after them.", "structure": {"cell": {"a": 12.954, "b": 3.948, "c": 11.982, "beta": 105.05}, "sites": [["Bi", "2a", 0, 0, 0], ["Bi", "2a", 0.1419, 0, 0.426], ["Bi", "2a", 0.3061, 0, 0.1527], ["Bi", "2a", 0.6611, 0, 0.7484], ["Ge", "2a", 0.8962, 0, 0.5712], ["S", "2a", 0.0243, 0, 0.7722], ["S", "2a", 0.2789, 0, 0.6389], ["S", "2a", 0.3456, 0, 0.9436], ["S", "2a", 0.5272, 0, 0.5316], ["S", "2a", 0.662, 0, 0.0276], ["S", "2a", 0.7525, 0, 0.3532], ["S", "2a", 0.9615, 0, 0.2131]], "relaxed_in": "r²SCAN+rVV10", "starting_structure": "a calculated one from the Alexandria database", "slab": {"atoms": 60, "thickness_A": 18.7, "surface_cell": {"a": 3.95, "b": 20.1, "gamma": 84.4}}}, "values": {"mean_surface_energy_J_per_m2": null, "ionisation_energy_eV": null, "electron_affinity_eV": null}, "ground_state": {"method": "r²SCAN+rVV10", "program": "dft", "energy_above_hull_meV_per_atom": 49, "magnetic_order": "none"}, "notes_on_the_results": {"notes": ["More than 3.5 Å below the face, neighbouring atoms move 0.5 Å against each other as the slab relaxes, so it may no longer be a piece of this crystal. So its figures are unreliable, and none is given as a value.", "The remaining notes are on the crystal's structure and ground state.", "The crystal's relaxation moved far from the starting structure.", "The crystal's strongest bonds, judged by their lengths, formed layers before its relaxation, and now form a three-dimensional network."], "on_the_method": {"known_error": "None applies, since it gives no value."}}, "run_times": {"this_property": ["The learned potential PET-OMat, first guess at the structure, which DFT may not use (12 atoms): 14 s on 4 vCPUs (AMD EPYC).", "The learned potential PET-OMat, screening and relaxations of candidate slabs, 6 runs (at most 128 atoms): from 57 s (1 face) to 3.8 min (14 faces) on 16 vCPUs, summing to 10 min.", "r²SCAN+rVV10 single point, 36 runs: from 9 s (24 atoms, 21 k-points) to 6.9 min (120 atoms, 28 k-points, cell with vacuum) on 16 vCPUs (AMD EPYC), summing to 49 min.", "r²SCAN+rVV10 single point, 5 runs (12 atoms): from 15 s (48 k-points) to 18 s (60 k-points) on 4 vCPUs (AMD EPYC), summing to 83 s.", "r²SCAN+rVV10 relaxation in a fixed cell, 6 runs (cell with vacuum): from 64 s (36 atoms, 5 k-points, 14 steps) to 12 min (120 atoms, 6 k-points, 16 steps) on 16 vCPUs (AMD EPYC), summing to 21 min.", "r²SCAN+rVV10 single point with band energies, 3 runs (cell with vacuum): from 1.7 min (60 atoms, 16 k-points, bands at 16 k-points) to 5.0 min (120 atoms, 8 k-points, bands at 11 k-points) on 16 vCPUs (AMD EPYC), summing to 11 min.", "r²SCAN+rVV10 single point with band energies, 2 runs (12 atoms, bands at 1 k-point): 11 s (36 k-points) and 17 s (81 k-points) on 4 vCPUs (AMD EPYC).", "HSE06 single point with band energies (12 atoms, 81 k-points, bands at 6 k-points): 59 s on 16 vCPUs (AMD EPYC).", "HSE06 single point (72 atoms, 4 k-points, cell with vacuum): 7.5 min on 16 vCPUs (AMD EPYC).", "Together these used 26 vCPU-hours.", "These runs were for 10 cuts of its faces together."]}}